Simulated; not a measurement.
{"formula": "NaCrSe2", "space_group": "R-3m", "property": "dielectric response", "method": {"name": "r²SCAN finite displacements for the vibrations and the Born charges, by forces and Berry phases, and HSE06 perturbation theory for the electronic permittivity, at 0 K, in its magnetic order", "program": "dft", "known_error": "In our tests of this method on magnetic insulators in which HSE06 gave a value, most of them with a U, the electronic permittivity was typically 5% from the measured one (12 crystals, whose mean errors reached 10%), and the static one typically 7% (15, many measured at room temperature, whose mean errors reached 21%)."}, "notes": ["Perturbation theory here doesn't take r²SCAN with spin, so the electronic permittivity is HSE06's, on the same structure.", "The indices and the reflectance, at normal incidence, hold well below the gap and above the vibrations, and the polarisability is by Clausius and Mossotti's relation. A single permittivity is a mean over directions, and the single index and the reflectance follow from the mean electronic permittivity. The principal indices are listed lowest first, and the birefringence is their spread.", "Tensors have x along a and y in the plane of a and b, and a Born tensor is that of the atom at its site's listed position, with a row for each direction of the field.", "The listed frequencies are harmonic, at Γ and transverse, with each degenerate set given once. Stability away from Γ wasn't calculated.", "The remaining notes are on the crystal's structure and ground state.", "r²SCAN can choose the wrong magnetic order, or give one to a crystal that really has none."], "caution": "Some of these results are doubtful; see the notes after them.", "structure": {"cell": {"a": 3.762, "c": 20.287}, "sites": [["Na", "3a", 0, 0, 0], ["Cr", "3b", 0, 0, 0.5], ["Se", "6c", 0, 0, 0.2342]], "relaxed_in": "r²SCAN", "starting_structure": "a measured one from the Crystallography Open Database"}, "values": {"static_permittivity": 11.6, "electronic_permittivity": 7.49, "ionic_permittivity": 4.12, "refractive_index": 2.74, "principal_refractive_indices": [2.272, 2.943, 2.943], "birefringence": 0.671, "reflectance_below_the_gap": 0.216, "electronic_polarisability_Å3_per_formula_unit": 13.5, "static_permittivity_tensor": [[13.1, 0, 0], [0, 13.1, 0], [0, 0, 8.58]], "electronic_permittivity_tensor": [[8.66, 0, 0], [0, 8.66, 0], [0, 0, 5.16]], "born_charges_e": [{"site": "Na", "mean": 1.35, "tensor": [[1.09, 0, 0], [0, 1.09, 0], [0, 0, 1.87]]}, {"site": "Cr", "mean": 2.19, "tensor": [[2.99, 0, 0], [0, 2.99, 0], [0, 0, 0.59]]}, {"site": "Se", "mean": -1.77, "tensor": [[-2.04, 0, 0], [0, -2.04, 0], [0, 0, -1.23]]}], "infrared_active_frequencies_cm-1": [131, 180, 238, 277], "permittivity_that_each_adds": [0.98, 1.1, 2.01, 0.04], "other_optical_frequencies_cm-1": [147, 186], "highest_polar_longitudinal_frequency_cm-1": 283}, "ground_state": {"method": "r²SCAN", "program": "dft", "energy_above_hull_meV_per_atom": 0, "magnetic_order": "ferromagnetic", "kind_of_order_is_decided_in_this_method": false}, "notes_on_the_results": {"notes": ["Of the 4.12 that the ions add to the mean permittivity, 2.01 comes from the vibration at 238 cm⁻¹ (kinetic energy 73% Cr and 26% Se), 1.10 from that at 180 cm⁻¹ (89% Na and 10% Se) and 0.98 from that at 131 cm⁻¹ (90% Na). The polar vibrations' mean frequency, weighted by what each adds and taken over inverse squares, is 180 cm⁻¹.", "The lowest optical vibration's kinetic energy is 90% Na, and the highest one's 77% Cr and 22% Se.", "Where the gap without exact exchange is narrow or closed, as it is here, HSE06's electronic permittivity can be far off.", "The structure's symmetry forbids piezoelectricity.", "For comparison, the crystal was relaxed again and calculated wholly in PBEsol, with a U of 2.8 eV on Cr. Its volume there is 0.4% smaller. Its gap on the k-mesh is then 0.57 eV. That gives a mean electronic permittivity of 9.98 and a static one of 14.0, with the lowest vibration at 124 cm⁻¹. That relaxation, and any run in PBEsol with phonons or Berry phases, count in this record's times, but not in its values.", "The remaining notes are on the crystal's structure and ground state.", "The magnetic order is undecided, since the lowest states are too close to rank with confidence.", "The gap depends on the order: in r²SCAN and on the same k-points, another state, with opposed spins and no net moment, has a gap that is 0.25 eV wider.", "Without a U, the gap in r²SCAN of a compound with moments on an open d shell can be several times too narrow."]}, "run_times": {"this_property": ["r²SCAN finite-difference Γ-point phonons with their ground state (4 atoms, 256 k-points, spin-polarised): 29 s on 16 vCPUs (Intel Xeon).", "r²SCAN single point with Berry-phase polarisation (4 atoms, 10×10×10 k-mesh, spin-polarised): 9 s on 4 vCPUs (AMD EPYC).", "r²SCAN single point with Berry-phase polarisation, 4 runs (4 atoms, 10×10×10 k-mesh, spin-polarised): 12 to 20 s each on 16 vCPUs (Intel Xeon), summing to 64 s.", "HSE06 single point (4 atoms, 108 k-points, spin-polarised): 8 s on 16 vCPUs (Intel Xeon).", "HSE06 DFPT permittivity and Born charges with their ground state (4 atoms, 108 k-points, further k-points of its own for the field's response, spin-polarised): 4.8 min on 16 vCPUs (Intel Xeon).", "PBEsol+U single point, 3 runs (4 atoms, spin-polarised): from 5 s (108 k-points) to 9 s (512 k-points) on 4 vCPUs (AMD EPYC), summing to 22 s.", "PBEsol+U relaxation (4 atoms, 256 k-points, spin-polarised, 5 steps): 11 s on 4 vCPUs (AMD EPYC).", "PBEsol+U single point with band energies, 3 runs (4 atoms, 500 k-points, spin-polarised): from 8 s (bands at 11 k-points) to 10 s (bands at 155 k-points) on 4 vCPUs (AMD EPYC), summing to 27 s.", "PBEsol+U DFPT Γ-point phonons, permittivity and Born charges with their ground state (4 atoms, 256 k-points, 864-point k-mesh for the density and further k-points of its own for the field's response, spin-polarised): 52 s on 16 vCPUs (Intel Xeon).", "Together these used 2.0 vCPU-hours."]}}